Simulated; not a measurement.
{"formula": "CdGaSbS", "space_group": "R3m", "property": "second-order optical susceptibility", "method": {"name": "r²SCAN perturbation theory to third order, for the electrons at low frequency with the ions held, on the structure from r²SCAN+rVV10", "program": "The DFT code, with our own scripts for the figures over directions", "known_error": "The error of these figures isn't known, since our tests against measurement counted no such run."}, "notes": ["The response has local fields but no excitons, and keeps r²SCAN's own gap, which is about 0.6 eV on its k-mesh, though a mesh can miss the band edges.", "If spin–orbit coupling, which this response leaves out, makes the real gap narrower than r²SCAN's is without it, the electrons' response is probably larger, and if it closes or inverts the gap these values don't hold.", "The remaining notes are on the crystal's structure and ground state.", "Without spin–orbit coupling, a narrow gap in r²SCAN+rVV10 of a compound of Sb, Te, Hg or Tl can be too wide as well as too narrow.", "With spin–orbit coupling a gap in r²SCAN+rVV10 is usually too narrow, so it needn't be nearer the real one than the gap without."], "caution": "Some of these results are doubtful; see the notes after them.", "structure": {"cell": {"a": 4.239, "c": 20.65}, "sites": [["Cd", "3a", 0, 0, 0], ["Ga", "3a", 0, 0, 0.489], ["Sb", "3a", 0, 0, 0.8655], ["S", "3a", 0, 0, 0.3762]], "relaxed_in": "r²SCAN+rVV10", "starting_structure": "a calculated one, made by putting other elements into a structure from the Materials Project or the Crystallography Open Database and relaxing it with the learned potential PET-OMat"}, "values": {"powder_d_pm_per_V": null, "largest_d_with_pump_and_harmonic_polarised_alike_pm_per_V": null}, "ground_state": {"method": "r²SCAN+rVV10", "program": "dft", "energy_above_hull_meV_per_atom": 14, "magnetic_order": "none"}, "notes_on_the_results": {"notes": ["This run failed a check, so its figures are only in these notes, as calculated, and aren't given as values. In r²SCAN+rVV10 the least direct gap is only 0.52 eV, under our limit of 0.7 eV, below which a response of third order depends strongly on the gap, and may not be converged.", "d = χ⁽²⁾/2 in pm/V, with x along a and z along c: d₂₂ = +66.8, d₃₃ = −64.3, d₃₁ = +3.90, and symmetry gives the rest.", "Kurtz and Perry's root mean square over orientations, as for a powder, is 53.2 pm/V. With the pump and its harmonic polarised alike, d reaches 67.2 pm/V, at θ = 87° from z and φ = −30° from x.", "The electrons' refractive index at low frequency is 3.116 for light polarised across c and 2.872 along it. Miller's ratio, the powder's d over the cube of the mean susceptibility of 8.22, is 0.096 pm/V. The run bounds its own numerical error at 0.09 pm/V in an entry of d."]}, "run_times": {"this_property": ["r²SCAN DFPT Raman tensors and χ⁽²⁾ with their ground state (4 atoms, 6×6×6 k-mesh, 10×10×10 k-mesh for the density and further k-points of its own for the field's response): 3.1 min on 16 vCPUs (AMD EPYC)."]}}